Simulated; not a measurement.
{"formula": "Zn2GeTe4", "space_group": "I-42m", "property": "lattice thermal conductivity", "of": {"temperature_K": 300}, "method": {"name": "the phonons' Boltzmann equation with three-phonon, four-phonon and isotope scattering, and wave-like tunnelling between branches, on forces from r²SCAN+rVV10", "program": "The DFT code, phono3py 4.13 and FourPhonon 1.3, with our own scripts for the force constants", "known_error": "In our test of r²SCAN near 300 K on 44 crystals that are bonded in three dimensions, it lay typically 13% above single crystals' measured values and 50% above polycrystals', and one in ten was off by a factor of 2."}, "notes": ["The crystal is taken as perfectly ordered, and any mixing of its elements on one kind of site, as in a solid solution, would usually lower the conductivity, and greatly if their masses differ widely.", "The conductivity is a mean over directions, for the perfect lattice as it is at 0 K, whether or not that survives to this temperature.", "The force constants were fitted to the forces in 148 randomly displaced supercells, with Born charges found by perturbation theory with r²SCAN.", "The strongest bonds set the cubic forces' share, which says little of a loosely held atom.", "The carriers' medians are weighted by the heat that each mode carries, and that of the free path needn't be the product of the other two. These medians follow whichever modes still carry the heat, so more scattering can raise them.", "Branches are counted from the lowest at each wavevector.", "The phonons' mesh has 1,694 wavevectors, and a listed mode's share of the heat is that of all its equivalent wavevectors together. The modes nearest Γ also stand for the longer waves that the mesh misses, so their shares, and those of the lowest frequencies, depend on the mesh.", "Tunnelling between branches is in the conductivity, and is left out of the shares of the heat and of the medians.", "The grains' walls are taken to scatter every phonon. The values by axis within one grain include tunnelling.", "Wavevectors q are in the reciprocal axes of the conventional cell.", "The values leave out spin–orbit coupling.", "The remaining notes are on the crystal's structure and ground state.", "Without spin–orbit coupling, a narrow gap in r²SCAN+rVV10 of a compound of Sb, Te, Hg or Tl can be too wide as well as too narrow.", "With spin–orbit coupling a gap in r²SCAN+rVV10 is usually too narrow, so it needn't be nearer the real one than the gap without."], "values": {"conductivity_W_per_m_K": 4.5, "conductivity_by_axis_W_per_m_K": {"a": 3.9, "b": 3.9, "c": 5.6}, "isotopically_pure_conductivity_W_per_m_K": 4.6, "conductivity_in_100_nm_grains_W_per_m_K": 2.4, "conductivity_by_axis_within_one_100_nm_grain_W_per_m_K": {"a": 2.1, "b": 2.1, "c": 3.1}, "frequency_below_which_heat_is_carried_in_100_nm_grains_cm-1": {"50%": 37, "90%": 70}, "percent_of_heat_by_the_lowest_three_branches_in_100_nm_grains": 74, "lattice_thermal_diffusivity_mm2_per_s": 3.4, "isochoric_heat_capacity_MJ_per_m3_K": 1.32, "heat_carriers": {"median_free_path_nm": 83, "median_speed_km_per_s": 1.7, "median_lifetime_ps": 47, "percent_of_heat_capacity_that_carries_half_the_heat": 1.3}, "frequency_below_which_heat_is_carried_cm-1": {"50%": 30, "90%": 63}, "percent_of_heat_by_frequency_cm-1": {"0 to 10": 6, "10 to 20": 18, "20 to 30": 25, "30 to 40": 25, "40 to 50": 9, "50 to 60": 5, "60 to 70": 5, "70 to 80": 2, "over 80": 4}, "percent_of_heat_by_branch": {"1": 37, "2": 27, "3": 21, "4": 2, "5": 2, "6": 3, "7 to 21": 8}, "modes_that_carry_the_most_heat": [{"branch": 3, "at": "q = (1/11, 0, 1/7)", "equivalent_wavevectors": 8, "frequency_cm-1": 23, "speed_km_per_s": 3.3, "lifetime_ps": 72, "percent_of_heat": 2.6}, {"branch": 3, "at": "q = (1/11, 0, 0)", "equivalent_wavevectors": 4, "frequency_cm-1": 15, "speed_km_per_s": 2.9, "lifetime_ps": 140, "percent_of_heat": 2.6}, {"branch": 1, "at": "q = (1/11, 0, 1/7)", "equivalent_wavevectors": 8, "frequency_cm-1": 9, "speed_km_per_s": 1.5, "lifetime_ps": 300, "percent_of_heat": 2.2}, {"branch": 1, "at": "q = (1/11, 0, 0)", "equivalent_wavevectors": 4, "frequency_cm-1": 10, "speed_km_per_s": 1.9, "lifetime_ps": 290, "percent_of_heat": 2.1}, {"branch": 3, "at": "q = (0, 0, 1/7)", "equivalent_wavevectors": 2, "frequency_cm-1": 13, "speed_km_per_s": 3.1, "lifetime_ps": 260, "percent_of_heat": 1.9}, {"branch": 2, "at": "q = (1/11, 0, 0)", "equivalent_wavevectors": 4, "frequency_cm-1": 11, "speed_km_per_s": 2.2, "lifetime_ps": 190, "percent_of_heat": 1.9}, {"branch": 1, "at": "q = (1/11, 1/11, 1/7)", "equivalent_wavevectors": 8, "frequency_cm-1": 13, "speed_km_per_s": 1.9, "lifetime_ps": 150, "percent_of_heat": 1.7}, {"branch": 3, "at": "q = (1/11, 1/11, 1/7)", "equivalent_wavevectors": 8, "frequency_cm-1": 29, "speed_km_per_s": 3.2, "lifetime_ps": 53, "percent_of_heat": 1.7}], "heat_capacity_weighted_anharmonic_linewidth_percent_of_frequency": 1.1, "cubic_forces_at_classical_thermal_displacements_percent_of_harmonic": 20, "four_phonon_percent_of_heat_carrying_phonons_scattering": 10, "tunnelling_percent_of_conductivity": 1}, "structure": {"cell": {"a": 6.056, "c": 11.534}, "sites": [["Zn", "4d", 0, 0.5, 0.25], ["Ge", "2a", 0, 0, 0], ["Te", "8i", 0.2398, 0.2398, 0.3828]], "relaxed_in": "r²SCAN+rVV10", "starting_structure": "a calculated one, made by putting other elements into a structure from the Materials Project or the Crystallography Open Database and relaxing it with the learned potential PET-OMat"}, "ground_state": {"method": "r²SCAN+rVV10", "program": "dft", "energy_above_hull_meV_per_atom": 17, "magnetic_order": "none"}, "notes_on_the_results": {"notes": ["The conductivity would be 11% higher without four-phonon scattering, and 1% lower in the relaxation-time approximation.", "Our own correction for the longest sound waves, which phono3py's mesh samples poorly, gives 9% of the conductivity.", "By the fitted force constants, the lowest optical mode at Γ is 57 cm⁻¹, moving the atoms mostly perpendicular to c, with 73% of its kinetic energy on Te and 23% on Zn; and the lowest mode of the waves that double the cell, at q = (1/2, 1/2, 0), is 32 cm⁻¹, with 68% of its kinetic energy on Te, 20% on Zn and 12% on Ge. Under 40 cm⁻¹ the fit can be off by tens of cm⁻¹, and can hide a weak instability. A mode can be low because its atoms are heavy, so these shares needn't show which atom is held most loosely.", "A separate calculation of its harmonic spectrum, by frozen waves, found no imaginary mode at its own wavevectors."]}, "run_times": {"this_property": ["Drawing of randomly displaced supercells: 1 s on 4 vCPUs (Intel Xeon).", "r²SCAN+rVV10 single point, 32 runs: from 6 s (21 atoms, 18 k-points) to 22 s (35 atoms, 16 k-points) on 16 vCPUs (AMD EPYC), summing to 5.8 min.", "r²SCAN+rVV10 single point, 120 runs: from 10 s (21 atoms, 12 k-points) to 1.9 min (35 atoms, 6 k-points) on 4 vCPUs, summing to 56 min.", "r²SCAN DFPT permittivity and Born charges with their ground state (7 atoms, 5×5×5 k-mesh, 7×7×7 k-mesh for the density and further k-points of its own for the field's response): 37 s on 16 vCPUs (AMD EPYC).", "phono3py and FourPhonon, phonon Boltzmann transport with three-phonon scattering and randomly sampled four-phonon processes, after a fit of force constants to given forces (7 atoms, 1,694 three-phonon q-points): 4.0 min on 16 vCPUs (Intel Xeon).", "Together these used 6.5 vCPU-hours."]}}